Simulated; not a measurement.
{"material": "amorphous SiO₂/largely crystalline HfO₂ with an oxide layer of 75% Tl and 25% La", "family": "dipole layers between amorphous silica and largely crystalline hafnia", "design": {"dopant": "Tl", "codopant": "La", "share": 25}, "added_cations_1e14_per_cm2": {"La": 1.81, "Tl": 5.44}, "method": "Learned potentials made this structure. NEP89 quenched the two films, and PET-MAD relaxed them, and then, with every mass set to 25 u, melted the middle of the stack at 5000 K, held it at 3200 K for 4.5 ps, cooled it to 1400 K in 9 ps and then to 100 K, and relaxed it. r²SCAN in our DFT code at 500 eV (PAW, Γ point, dipole correction) then relaxed it for up to 12 steps, towards 0.12 eV/Å. Atoms tagged 0 stayed where the potentials put them, and those tagged 2 moved as one body. The undoped stacks' and crystalline oxides' values were calculated beforehand in our DFT code, with the same PAW files. A threshold shift is the vacuum step of a blank, which is the same stack with a layer of HfO₂, less this stack's.", "check_against_measurements": {"summary": "This method missed its check against measured shifts twice. At first, against the stack with no layer, only three of La, Al, Y, Mg and Sc had the right sign, where four were asked. The blank was brought in after that, and Ti, Ta, Sr and three lanthanides were tried, the last with Y standing in for them in the melt. Differences between layers were then 0.32 V off (root mean square), where 0.25 was allowed and predicting no change gives 0.44. Against the blank, ten of the 11 shifts were too negative, and two of the three measured as positive weren't reproduced. The most negative shift was about twice the largest reported for it, and for the four new elements with negative measured shifts, differences were no better than predicting none. So the check supports a large change's direction, and not its size. Most measured doses are unknown, and two values are inferred from abstracts. The other elements, and the gap, thickness and energy, are unchecked.", "properties": {"threshold shift": {"bar": "missed, with differences between layers 0.32 V off, where 0.25 was allowed and predicting no change gives 0.44, and two of three measured positive shifts not reproduced", "least_change_taken_as_resolved": "0.75 V"}}}, "limits": "There is no silicon channel, gate metal or fixed charge, and the layer was put at the interface by hand. The potentials have no explicit long-range electrostatics. PET-MAD's energies favour large dipoles more than r²SCAN's do, so it probably exaggerates differences between layers. The slab's free faces can set its gap. The melt's height is fixed by an assumed volume for each oxide, which the added thickness mostly repeats.", "zero_of_the_shifts": "The blank only adds HfO₂ to HfO₂, which should shift nothing, yet its vacuum step lies 0.26 ± 0.05 V from that of the stack with no layer, for an unknown cause. So the zero of these shifts is unsure by about that much, and those from the blank were mostly more negative than the measured ones.", "cells": 125, "threshold_shift_V": {"mean": -1.09, "standard_error": 0.087}, "added_thickness_angstrom": {"mean": 2.703, "standard_error": 0.028}, "slab_gap_r2SCAN_plus_HSE06_opening_eV": {"mean": 3.802, "standard_error": 0.069}, "energy_per_cation_from_crystalline_oxide_eV": {"mean": -0.624, "standard_error": 0.032}, "single_cells_shifts_V": [-0.95, -2.55, -1.1, -0.33, -1.68, -1.23, -0.86, -0.74, -1.13, -2.18, -1.49, -0.99, -3.48, 0.15, 0.79, -3.29, -2.38, -2.73, -0.58, -3.28, -1.18, -0.32, -0.16, 0.11, -0.12, -1.21, -0.87, -0.54, -0.4, -1.18, -2.04, 0.16, -0.22, -1.0, 0.66, -1.01, -0.18, -1.98, -0.66, 0.43, -1.15, -0.5, -1.89, -0.64, 0.41, -0.01, -0.6, -1.71, -1.34, -1.69, -0.99, -1.13, -0.13, -1.55, -1.24, -0.73, -0.89, -1.61, 0.56, -0.76, -0.69, -1.01, -1.08, -0.78, 0.13, -4.31, -1.0, -0.83, -1.5, -0.1, -0.42, 0.04, -1.32, -4.11, -1.72, -0.69, -1.4, -0.58, -0.72, -1.32, -3.1, -1.42, -1.74, -1.33, -0.83, -2.88, -1.53, -0.75, -0.43, -0.78, 0.21, 0.13, -1.24, -1.78, -1.71, -0.01, -0.54, -1.96, -2.12, -1.27, -1.51, -0.12, -1.08, -1.11, -1.18, -3.6, -1.08, -1.29, -1.35, -1.08, -1.63, -0.41, -1.85, -1.52, 0.49, -0.92, 0.38, -0.89, -0.89, -0.62, -3.18, -1.85, -1.24, 0.4, -1.32], "report": "Means over 125 cells, each ± its standard error. Of its oxygens, 35% also bind Si and 70% Hf. Its depths have a standard deviation of 1.8 Å.\nTl: effective coordination number 3.5, with Tl–O bonds of 2.62 Å. Of its oxygens, 52% also bind Si and 56% Hf. Its depths have a standard deviation of 2.0 Å.\nAgainst the stack with no layer, Si–O–Si bridges change by +0.5 ± 0.2 a cell, and oxygens on just one Si by −0.9 ± 0.3. Against the blank, whose HfO₂ itself opens about two bridges, they change by +2.6 ± 0.2 and −5.0 ± 0.3.\nThickness added to the stack with no layer: +2.70 ± 0.03 Å. The melt was held 2.67 Å taller, by an assumed 36.8 Å³ for each added cation with its oxygen, so this thickness mostly repeats an input.\nGap of the whole slab: 3.80 ± 0.07 eV, against 5.09 in the blank. It is r²SCAN's mean of 3.12 eV, plus the 0.68 eV that HSE06 adds in 4 of the cells.\nIn r²SCAN the highest filled state lies 67% on O, 28% on Tl, with 12% in the two unmelted outer layers. In r²SCAN the lowest empty state lies 53% on Tl, 35% on O, 6% on Hf, with 8% in the two unmelted outer layers. A state's shares are as our DFT code divides it among the atoms, and another division would give other shares.\nEnergy to take in a cation from La₂O₃ (space group 164, relaxed in r²SCAN in VASP) and Tl₂O (space group 166, at its PBEsol structure): −0.62 ± 0.03 eV. It includes what the fast quench leaves in the glass.\nr²SCAN's root mean square force on the melted atoms was 0.24 eV/Å before it relaxed them. The largest force left in a cell has a median of 0.10 eV/Å, and is at most 3.42.", "run_times": ["melt and quench of 2 cells with the learned potential PET-MAD, 64 runs (158 atoms): 2,806 to 4,915 s each on 4 vCPUs (AMD EPYC, Intel Xeon).", "r²SCAN relaxation in our DFT code, 125 runs (158 atoms): 82 to 870 s each on 16 vCPUs (AMD EPYC, Intel Xeon).", "HSE06 single point in our DFT code, 4 runs (158 atoms): 416 to 994 s each on 16 vCPUs (AMD EPYC, Intel Xeon)."]}